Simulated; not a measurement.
{"reaction": "AlMe2(OiPr) → AlMe(OiPr) + Me", "what": "Loss of Me from isopropoxodimethylaluminium (DMAI) as a radical, in the gas", "ligands": {"Me": "methyl", "OiPr": "isopropoxo"}, "about": "Each species is calculated as one uncharged molecule in vacuum, in its lowest form found, whatever its form in a real solid, liquid or vapour. Molecules are chosen to fill series, and some have never been made.", "series": ["Loss of Me from MMe2(OiPr) as a radical, in the gas", "Loss of X from Al(OiPr)X2 as a radical, in the gas", "Loss of Me from AlMe2Z as a radical, in the gas"], "method": {"program": "The DFT code, in Gaussian basis sets, with all electrons and scalar relativity (X2C).", "structures": "Shapes, conformers and spins were searched with the learned potential OrbMol-v2. The lowest few of each spin were then relaxed in PBE0-D3(BJ), which also gave the harmonic vibrations. That used x2c-TZVPPall on C and H, and the energies' basis on other atoms.", "energies": "Single points on those structures, each with a search for lower electronic states, in x2c-TZVPPall (quadruple zeta from K on) with added diffuse functions, and with no counterpoise correction. Open shells are unrestricted, and so is a singlet where that lowers it. Each species has the spin that is lowest in ωB97M-V, which is the main method. ωB97M(2) is a double hybrid.", "CCSD(T)": "On restricted Hartree–Fock orbitals, in x2c-TZVPPall, plus MP2's change on going to x2c-QZVPPall with added diffuse functions. Hf to Hg instead have cc-pwCVTZ-PP and cc-pwCVQZ-PP, with core potentials. The valence is correlated, with any shells just under it, and the rest is frozen. It isn't extrapolated to a complete basis.", "thermal_terms": "An ideal gas at 1 bar, of rigid rotors with PBE0-D3(BJ)'s unscaled harmonic vibrations. The entropy of modes under about 100 cm⁻¹ is damped by Grimme's formula. Only one conformer counts, so entropies and free energies of floppy molecules are rough. All the methods share these terms, and the spin–orbit shift.", "charges_and_bond_orders": "Intrinsic charges and spin populations come from the DFT code's own form of intrinsic atomic orbitals, and bond orders are Wiberg–Mayer indices in similar orbitals.", "spin_orbit_coupling": "Only degenerate radicals' first-order lowering is counted, from their PBE0 orbitals, or for a free atom from the DFT code's built-in PBE atom."}, "check_against_measurements": "This reaction counts as unchecked, as the check had too few cases like it. On 36 measured main-group bond enthalpies (nearly all to H, halogens or alkyls, and none of them to Ga or In), ωB97M-V is off by a mean of 10 kJ/mol (3.1%), and passes the marks that were set beforehand.", "check_of_the_search": "Of 139 random reactions that were searched again, with 2.5 times the effort and other random starts, 0 of 263 species and 2 of 32 saddles came out over 4 kJ/mol lower. The largest fall in a barrier was 41 kJ/mol (13%). The reaction enthalpies moved by a mean of 0.1 kJ/mol (0.04%). That leaves out 1 whose repeat hadn't ended.", "products_less_reactants": {"enthalpy_at_298_K_kJ_per_mol": {"ωB97M-V": 356.8, "PBE0-D3(BJ)": 331.9, "r²SCAN-D4": 319.2, "ωB97M(2)": 350.9, "CCSD(T)": 344.8}, "agreement": "The 5 values agree on its sign. They span 38 kJ/mol, or 11% of ωB97M-V's.", "its_parts_kJ_per_mol": {"ωB97M-V electronic energy": 369.3, "spin–orbit shift": 0.0, "PBE0-D3(BJ) zero-point energy": -16.5, "heating to 298 K": 4.0}, "PBE0-D3(BJ)_entropy_at_298_K_J_per_mol_K": 152, "ωB97M-V_Gibbs_energy_at_1_bar_kJ_per_mol": {"298 K": 312, "500 K": 280, "700 K": 248}, "D3(BJ)_dispersion's_part_of_PBE0's_value_kJ_per_mol": 5.3}, "the_broken_bond_in_PBE0-D3(BJ)": {"ligand": "Me", "distances_Å": {"Al–C": 1.952}, "bond_order": 0.81, "relaxed_force_constant_N_per_m": 229, "ligand's_intrinsic_charge_e": -0.39, "ligand's_Bader_charge_e": -0.76, "electronic_energy_to_part_the_unrelaxed_fragments_kJ_per_mol": 384, "their_relaxation_afterwards_kJ_per_mol": {"the rest": -1, "the ligand": -39}}, "ceilings_on_the_rate": {"method": "A rough ceiling, as no path was searched: the equilibrium constant, times the rate at which the two products would rejoin if every collision of hard spheres 5 Å across did so, and at most kT/h. A barrier to rejoining, a change of spin or the need to line up makes the real rate lower, perhaps by powers of ten. It's the forward rate alone, in the high-pressure limit, so a small molecule at a reactor's pressure can be far slower, and a surface far faster. The rates aren't checked against measurements, and an error of 10 kJ/mol changes one 8-fold at 300 °C. The methods share their entropies, whose error can be tenfold too, and isn't in the spread.", "200 °C": {"log10_of_the_rate_per_s": {"ωB97M-V": -21.3, "PBE0-D3(BJ)": -18.6, "r²SCAN-D4": -17.2, "ωB97M(2)": -20.7, "CCSD(T)": -20.0}, "spread_across_methods_in_powers_of_ten": 4.2, "in_ωB97M-V": {"set_by": "the products' parting", "ΔH_kJ_per_mol": 357, "log10_of_the_prefactor_of_exp(−ΔH/RT)_per_s": 18.1}}, "300 °C": {"log10_of_the_rate_per_s": {"ωB97M-V": -14.4, "PBE0-D3(BJ)": -12.2, "r²SCAN-D4": -11.0, "ωB97M(2)": -13.9, "CCSD(T)": -13.3}, "spread_across_methods_in_powers_of_ten": 3.4, "in_ωB97M-V": {"set_by": "the products' parting", "ΔH_kJ_per_mol": 356, "log10_of_the_prefactor_of_exp(−ΔH/RT)_per_s": 18.0}}, "400 °C": {"log10_of_the_rate_per_s": {"ωB97M-V": -9.6, "PBE0-D3(BJ)": -7.7, "r²SCAN-D4": -6.7, "ωB97M(2)": -9.1, "CCSD(T)": -8.7}, "spread_across_methods_in_powers_of_ten": 2.9, "in_ωB97M-V": {"set_by": "the products' parting", "ΔH_kJ_per_mol": 355, "log10_of_the_prefactor_of_exp(−ΔH/RT)_per_s": 18.0}}}, "species": [{"species": "AlMe2(OiPr)", "name": "isopropoxodimethylaluminium (DMAI)", "formula": "C5H13AlO", "spin": "singlet", "starts_relaxed": {"by the learned potential": 32, "by DFT, until clearly higher": 3}, "in_PBE0-D3(BJ)": {"bonds_to_the_centre": [{"ligand": "Me", "count": 2, "distances_Å": {"Al–C": 1.944}, "bond_order": 0.83, "relaxed_force_constant_N_per_m": 237, "ligand's_intrinsic_charge_e": -0.38}, {"ligand": "OiPr", "count": 1, "distances_Å": {"Al–O": 1.697}, "bond_order": 0.82, "relaxed_force_constant_N_per_m": 389, "ligand's_intrinsic_charge_e": -0.49}], "angles_degrees": {"C–Al–C": [125], "C–Al–O": [116, 118]}, "centre's_charge_e": {"intrinsic": 1.26, "Bader": 2.36}, "dipole_moment_D": 0.89, "highest_filled_level_eV": -7.51, "orbital_gap_eV": 7.06, "zero_point_energy_kJ_per_mol": 444.2, "entropy_at_298_K_J_per_mol_K": 440, "strongest_harmonic_infrared_bands_[cm⁻¹,km/mol]": [[720, 120], [765, 130], [1066, 127], [1202, 150], [3127, 124]], "atoms_Å": "Al 0.000 0.000 0.000; C -1.861 -0.371 -0.423; H -2.332 -0.948 0.379; H -1.961 -0.948 -1.344; H -2.444 0.548 -0.528; C 0.615 1.293 1.327; H -0.212 1.831 1.797; H 1.281 2.037 0.880; H 1.185 0.806 2.124; C 3.123 -0.512 -2.158; C 2.566 -0.912 -0.805; C 3.035 -2.294 -0.392; O 1.161 -0.894 -0.857; H 4.215 -0.514 -2.149; H 2.783 0.488 -2.433; H 2.779 -1.211 -2.923; H 2.924 -0.188 -0.057; H 2.632 -2.560 0.587; H 2.689 -3.036 -1.115; H 4.125 -2.339 -0.340"}}, {"species": "AlMe(OiPr)", "name": "isopropoxo(methyl)aluminium", "formula": "C4H10AlO", "spin": "doublet", "⟨S²⟩_in_ωB97M-V": 0.752, "starts_relaxed": {"by the learned potential": 32, "by DFT, until clearly higher": 3}, "in_PBE0-D3(BJ)": {"bonds_to_the_centre": [{"ligand": "Me", "count": 1, "distances_Å": {"Al–C": 1.966}, "bond_order": 0.88, "relaxed_force_constant_N_per_m": 203, "ligand's_intrinsic_charge_e": -0.36}, {"ligand": "OiPr", "count": 1, "distances_Å": {"Al–O": 1.695}, "bond_order": 0.87, "relaxed_force_constant_N_per_m": 375, "ligand's_intrinsic_charge_e": -0.48}], "angles_degrees": {"C–Al–O": [115]}, "centre's_charge_e": {"intrinsic": 0.83, "Bader": 1.56}, "centre's_intrinsic_spin_population": 0.8, "dipole_moment_D": 0.38, "highest_filled_level_eV": -5.26, "orbital_gap_eV": 3.24, "zero_point_energy_kJ_per_mol": 349.5, "entropy_at_298_K_J_per_mol_K": 397, "strongest_harmonic_infrared_bands_[cm⁻¹,km/mol]": [[720, 56], [1067, 105], [1181, 81], [1203, 234], [3130, 88]], "atoms_Å": "Al 0.000 0.000 0.000; C 0.148 -0.084 -1.959; H -0.475 0.700 -2.400; H 1.172 0.041 -2.313; H -0.231 -1.049 -2.306; C -2.873 -1.545 2.074; C -2.191 -0.205 1.876; C -3.173 0.946 1.969; O -1.568 -0.184 0.615; H -3.363 -1.593 3.048; H -2.147 -2.358 2.012; H -3.626 -1.699 1.297; H -1.434 -0.081 2.664; H -3.672 0.956 2.940; H -2.660 1.900 1.834; H -3.933 0.853 1.189"}}, {"species": "Me", "name": "methyl radical", "formula": "CH3", "smiles": "[CH3]", "spin": "doublet", "⟨S²⟩_in_ωB97M-V": 0.753}], "run_times": ["search over shapes, conformers and spins, with the learned potential OrbMol-v2, 3 runs (4 to 20 atoms): 14 to 75 s each on 4 vCPUs (AMD EPYC).", "PBE0-D3(BJ) relaxations and vibrations, in the DFT code, 2 runs (16 to 20 atoms): 92 to 104 s each on 8 vCPUs (AMD EPYC).", "single points in four functionals, with PBE0's charges and bond orders, in the DFT code, 2 runs (16 to 20 atoms): 40 to 52 s each on 8 vCPUs (AMD EPYC).", "PBE0-D3(BJ) relaxations and vibrations, in the DFT code (4 atoms): 14 s on 4 vCPUs (Intel Xeon).", "single points in four functionals, with PBE0's charges and bond orders, in the DFT code (4 atoms): 15 s on 4 vCPUs (AMD EPYC).", "CCSD(T) in a triple-zeta basis, and MP2 in a quadruple-zeta one, in the DFT code, 2 runs (16 to 20 atoms): 136 to 258 s each on 16 vCPUs (AMD EPYC).", "CCSD(T) in a triple-zeta basis, and MP2 in a quadruple-zeta one, in the DFT code (4 atoms): 4 s on 4 vCPUs (AMD EPYC).", "PBE0-D3(BJ) single points of the two unrelaxed fragments, in the DFT code (16 atoms): 4 s on 4 vCPUs (AMD EPYC)."]}